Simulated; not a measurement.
{"formula": "MgMn4Cr2O12", "space_group": "C2", "property": "electric field gradients and quadrupole couplings", "method": {"name": "r²SCAN+U+rVV10 (U = 1.7 eV on Mn and 1 eV on Cr)", "program": "dft", "known_error": "In our tests on 74 crystals, none a known magnet or with a U, 83 quadrupole couplings lay typically 10% from the measured ones, but small ones can be far off, and in four salts with nearly degenerate d orbitals Fe's Mössbauer splittings were mostly 1.6 to 3 times too large."}, "notes": ["The gradients are for atoms at rest. Vzz is the tensor's principal value of largest size. A coupling is the size of eQVzz/h, for the isotope's tabulated quadrupole moment Q (Stone, IAEA, INDC(NDS)-0833, 2021). A site's number counts its element's sites in the structure's order.", "The gradients are those of the magnetic state, whose order, uneven filling of the orbitals or slight distortion can give a site a gradient or an asymmetry that the structure's symmetry forbids. Where it makes a site's atoms differ, the largest is given. An NQR line leaves out the hyperfine field of that order, which would split it.", "The remaining notes are on the crystal's structure and ground state.", "In our tests on oxides, the gap in r²SCAN with a U missed measured ones by 0.5 eV on average, and was about as often too wide as too narrow.", "r²SCAN+U+rVV10 can choose the wrong magnetic order, or give one to a crystal that really has none."], "caution": "The crystal's structure or ground state is in some doubt; see the notes after the results.", "values": {"sites": {"Mg": {"Vzz_1e21_V_per_m2": -0.95, "asymmetry": 0.01, "isotope": "25Mg", "quadrupole_coupling_size_MHz": 4.59, "highest_NQR_line_MHz": 1.38}, "Mn1": {"Vzz_1e21_V_per_m2": 3.4, "asymmetry": 0.33, "Vzz_axis": "at 83° to its shortest bond (to O)", "isotope": "55Mn", "quadrupole_coupling_size_MHz": 27.2, "highest_NQR_line_MHz": 7.98}, "Mn2": {"Vzz_1e21_V_per_m2": 3.65, "asymmetry": 0.27, "Vzz_axis": "at 84° to its shortest bond (to O)", "isotope": "55Mn", "quadrupole_coupling_size_MHz": 29.1, "highest_NQR_line_MHz": 8.61}, "Cr": {"Vzz_1e21_V_per_m2": 3.25, "asymmetry": 0.29, "isotope": "53Cr", "quadrupole_coupling_size_MHz": 11.8, "highest_NQR_line_MHz": 5.97}, "O1": {"Vzz_1e21_V_per_m2": -3.41, "asymmetry": 0.29, "isotope": "17O", "quadrupole_coupling_size_MHz": 2.11, "highest_NQR_line_MHz": 0.622}, "O2": {"Vzz_1e21_V_per_m2": -4.87, "asymmetry": 0.65, "isotope": "17O", "quadrupole_coupling_size_MHz": 3.02, "highest_NQR_line_MHz": 0.846}, "O3": {"Vzz_1e21_V_per_m2": 2.15, "asymmetry": 0.33, "isotope": "17O", "quadrupole_coupling_size_MHz": 1.33, "highest_NQR_line_MHz": 0.391}, "O4": {"Vzz_1e21_V_per_m2": -5.98, "asymmetry": 0.6, "isotope": "17O", "quadrupole_coupling_size_MHz": 3.7, "highest_NQR_line_MHz": 1.05}, "O5": {"Vzz_1e21_V_per_m2": -4.72, "asymmetry": 0.69, "isotope": "17O", "quadrupole_coupling_size_MHz": 2.92, "highest_NQR_line_MHz": 0.814}, "O6": {"Vzz_1e21_V_per_m2": -3.39, "asymmetry": 0.31, "isotope": "17O", "quadrupole_coupling_size_MHz": 2.1, "highest_NQR_line_MHz": 0.618}}}, "structure": {"cell": {"a": 8.642, "b": 4.972, "c": 9.574, "beta": 99.12}, "sites": [["Mg", "2a", 0, 0.0813, 0], ["Mn", "4c", 0.0427, 0.4175, 0.2643], ["Mn", "4c", 0.1248, 0.9147, 0.7358], ["Cr", "4c", 0.2106, 0.9147, 0.2669], ["O", "4c", 0.0192, 0.7597, 0.154], ["O", "4c", 0.1014, 0.5878, 0.6378], ["O", "4c", 0.1337, 0.2393, 0.8465], ["O", "4c", 0.0541, 0.0881, 0.3633], ["O", "4c", 0.2265, 0.5704, 0.3627], ["O", "4c", 0.3174, 0.7499, 0.8461]], "relaxed_in": "r²SCAN+U+rVV10 (U = 1.7 eV on Mn and 1 eV on Cr)", "starting_structure": "a calculated one from the Materials Project"}, "ground_state": {"method": "r²SCAN+U+rVV10", "program": "dft", "energy_above_hull_meV_per_atom": 90, "magnetic_order": "ferromagnetic", "kind_of_order_is_decided_in_this_method": false}, "notes_on_the_results": {"notes": ["By Löwdin's projections, Mn1's d orbitals hold 4.99 electrons, and dxy + dx²−y² − (dxz + dyz)/2 − dz² is +0.02, with z along the axis of Vzz; Mn2's d orbitals hold 4.99 electrons, and dxy + dx²−y² − (dxz + dyz)/2 − dz² is +0.02, with z along the axis of Vzz. These counts move charge from anions to cations, so they compare only between sites with like neighbours, and to about 0.03 electron. A positive imbalance makes Vzz more positive, but uneven p orbitals, which aren't counted, often outweigh it.", "The remaining notes are on the crystal's structure and ground state.", "The crystal's relaxation moved far from the starting structure.", "The magnetic order is undecided, since the lowest states are too close to rank with confidence.", "The gap depends on the order: in r²SCAN+U+rVV10 and on the same k-points, another state, with opposed spins and no net moment, has a gap that is 0.08 eV wider."]}, "run_times": {"this_property": ["r²SCAN+U+rVV10 single point with electric field gradients (19 atoms, 200 k-points, spin-polarised): 73 s on 16 vCPUs (AMD EPYC).", "r²SCAN+U+rVV10 single point (19 atoms, 200 k-points, spin-polarised): 97 s on 16 vCPUs (Intel Xeon).", "Together these used 45 vCPU-minutes."]}}